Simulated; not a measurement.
{"formula": "Pb5TeO8", "space_group": "P2_1/c", "property": "refractive index and optical absorption", "method": {"name": "r²SCAN by independent particles, moved to HSE06's gap, without excitons, local fields, phonons or spin–orbit coupling", "program": "dft", "known_error": "In our tests on 54 crystals with direct gaps over 1.2 eV, it missed the refractive index measured below the gap by 3% on average, while Abbe numbers were about a quarter too high, and absorption near the edge was often only half the measured."}, "notes": ["If p, d or f levels of Pb and Te form a band edge, spin–orbit coupling mixes them, which can brighten a weak or forbidden transition, though not one that parity forbids, and can shrink the spread between polarisations.", "The onsets share the error of HSE06's gap. In our tests on 56 compounds of Tl, Pb or Bi, HSE06 without spin–orbit coupling missed the measured gap by 0.5 eV on average, and was usually too wide.", "Coordinates of k are in the reciprocal axes of the conventional cell.", "The remaining notes are on the crystal's structure and ground state.", "The gap in r²SCAN is typically 20 to 30% too narrow, by our tests.", "With spin–orbit coupling a gap in r²SCAN is usually too narrow, so it needn't be nearer the real one than the gap without."], "caution": "Some of these results are doubtful; see the notes after them.", "values": {"refractive_index_at_long_wavelengths": 2.28, "electronic_permittivity": 5.18, "refractive_index_at_589_nm": 2.38, "refractive_index_at_589_nm_by_polarisation": {"at 4° from c": 2.37, "along b": 2.38, "nearly perpendicular to the bc plane": 2.4}, "birefringence_at_long_wavelengths": 0.025, "birefringence_at_589_nm": 0.028, "abbe_number": 16, "onset_of_direct_absorption_at_1_per_μm_eV": 3.53, "onset_above_band_gap_eV": 0.35, "onset_of_direct_absorption_at_10_per_μm_eV": 3.85, "direct_absorption_at_589_nm_per_μm": 0, "efficiency_of_an_ideal_solar_cell_0.5_μm_thick_by_direct_absorption_percent": 1.2}, "structure": {"cell": {"a": 7.499, "b": 12.119, "c": 13.005, "beta": 124.24}, "sites": [["Pb", "4e", 0.09, 0.129, 0.2576], ["Pb", "4e", 0.2139, 0.1568, 0.5789], ["Pb", "4e", 0.2328, 0.6179, 0.6251], ["Pb", "4e", 0.2826, 0.1062, 0.9014], ["Pb", "4e", 0.3251, 0.6201, 0.9568], ["Te", "4e", 0.424, 0.6125, 0.2805], ["O", "4e", 0.0831, 0.5488, 0.7172], ["O", "4e", 0.1258, 0.6206, 0.1517], ["O", "4e", 0.2758, 0.0872, 0.0786], ["O", "4e", 0.3274, 0.0753, 0.4712], ["O", "4e", 0.3443, 0.5754, 0.3978], ["O", "4e", 0.4257, 0.0462, 0.75], ["O", "4e", 0.4403, 0.733, 0.8257], ["O", "4e", 0.4806, 0.1491, 0.3229]], "relaxed_in": "r²SCAN", "starting_structure": "a calculated one from the Materials Project"}, "ground_state": {"method": "r²SCAN", "program": "dft", "energy_above_hull_meV_per_atom": 0, "magnetic_order": "none"}, "notes_on_the_results": {"notes": ["Every transition is moved up by 0.58 eV, which makes the least direct gap 3.38 eV, as in HSE06. The band gap in HSE06 is 3.18 eV, and without phonons nothing is absorbed between the two.", "The transition across r²SCAN's least direct gap, at a point near k = (0.02, 0, −0.16), is weak: its Kane energy 2|p|²/m is 0.04 eV, as a mean over polarisations. That is summed over the 2 transitions within about 0.03 eV of the lowest. The first transition at that point whose mean Kane energy is 1 eV or more lies 0.25 eV higher.", "Some polarisation reaches 1 per μm at 3.46 eV, and at 3.67 eV all of them do, a spread of 0.21 eV. The first polarisation lies along a and the last perpendicular to the ab plane, 87° apart.", "Up to 10 eV, the mean ε₂, smoothed by 0.1 eV, has a peak of 6.6 at 5.9 eV.", "Sunlight (AM1.5G) offers 1.1 mA/cm² above the band gap of 3.18 eV, of which a film 500 nm thick on a mirror, with no reflection at its front, absorbs 0.4 by direct transitions. With only the radiative loss of a perfect absorber with that gap, a film's efficiency would be 1.2%.", "Spin–orbit coupling, which is left out, narrows the least direct gap by 0.15 eV, and may move the onsets by as much.", "The remaining notes are on the crystal's structure and ground state.", "The ground state's band edges weren't searched for again with spin–orbit coupling, so its gap with that may be too wide."]}, "run_times": {"this_property": ["HSE06 single point with band energies (56 atoms, 8 k-points, bands at 6 k-points): 1.7 min on 32 vCPUs (Intel Xeon).", "r²SCAN single point with independent-particle optics (56 atoms, 24 k-points, 462 bands, k·p interpolation between the k-points): 3.7 min on 16 vCPUs (Intel Xeon).", "r²SCAN single point with independent-particle optics (56 atoms, 24 k-points, 1 k-point for the optics, 95 empty bands): 48 s on 16 vCPUs (AMD EPYC).", "Together these used 2.1 vCPU-hours."]}}